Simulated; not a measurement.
{"material": "amorphous Sb₁₇Te₈₃", "nominal_atomic_percent": {"Sb": 17.0, "Te": 83.0}, "how_its_cells_were_made": "A learned potential (a NEP) cooled 6 melts of about 100 atoms (starting temperature 1200 K) at 0.7 to 6.3 K/ps, under 0.3 GPa, and another, PET-MAD, annealed them. VASP, in r²SCAN+rVV10 without spin, then relaxed each glass's atoms and volume at 0 K. The melts were cooled under a load, which was chosen to bring six trial glasses near their measured densities. So fast a quench leaves more disorder than a real glass has, and the composition may really crystallise or unmix.", "remarks": ["Some of these results are doubtful; see the notes after them."], "cell": "Number 1 of 5. One cell's values scatter about the glass's.", "atoms_in_the_cell": {"Sb": 18, "Te": 86}, "structure": {"method": "A learned potential's quench, last relaxed in r²SCAN+rVV10 by our DFT code.", "cubic_cell_side_angstrom": 15.512, "positions_angstrom": {"Sb": [[12.79, 9.02, 1.8], [2.72, 7.03, 11.81], [1.0, 9.3, 8.82], [7.58, 11.65, 0.73], [3.2, 3.49, 6.91], [6.49, 0.99, 6.92], [3.59, 15.0, 9.4], [1.03, 4.94, 2.04], [0.01, 12.54, 5.01], [11.17, 13.55, 15.3], [10.08, 1.84, 0.98], [0.96, 0.61, 12.69], [8.97, 11.14, 12.44], [12.42, 14.8, 6.21], [0.81, 8.76, 14.94], [6.22, 6.53, 7.85], [5.04, 9.57, 13.79], [1.72, 12.19, 12.19]], "Te": [[12.38, 6.09, 4.08], [8.83, 14.48, 1.08], [0.38, 12.7, 1.12], [11.28, 5.38, 8.26], [11.32, 11.31, 2.84], [9.77, 5.92, 2.11], [2.42, 3.41, 15.32], [14.15, 3.76, 14.3], [14.9, 13.78, 12.65], [14.4, 6.54, 0.27], [11.9, 5.62, 12.16], [7.27, 8.33, 12.44], [8.52, 4.12, 12.6], [8.6, 5.1, 9.17], [3.82, 0.33, 6.46], [12.59, 7.85, 13.64], [11.85, 14.88, 9.04], [9.86, 10.41, 15.07], [6.69, 12.54, 10.07], [11.28, 1.64, 3.64], [9.45, 9.26, 3.71], [13.66, 2.69, 10.09], [12.69, 11.95, 6.12], [6.46, 1.23, 14.86], [4.92, 10.42, 3.41], [5.95, 3.73, 6.29], [7.82, 3.4, 2.59], [1.49, 0.83, 0.17], [14.98, 9.37, 3.62], [15.36, 2.11, 4.78], [9.84, 1.24, 8.89], [14.23, 3.31, 2.55], [2.48, 9.83, 6.38], [7.82, 14.99, 11.11], [10.51, 13.69, 12.53], [11.65, 9.87, 11.58], [6.8, 0.82, 3.21], [6.29, 9.0, 1.23], [0.93, 12.79, 8.83], [6.81, 4.96, 14.61], [2.13, 13.88, 3.08], [0.09, 8.23, 11.86], [3.31, 6.44, 6.63], [1.57, 6.52, 8.89], [0.2, 14.69, 6.9], [12.8, 11.21, 8.89], [3.39, 11.99, 7.86], [6.73, 13.16, 7.38], [2.45, 11.38, 14.83], [11.21, 4.38, 0.31], [5.51, 5.51, 10.39], [12.57, 0.48, 0.24], [10.24, 7.72, 10.26], [4.56, 0.76, 1.5], [6.45, 12.35, 13.76], [7.55, 10.94, 4.96], [1.39, 1.25, 9.58], [3.82, 9.58, 11.06], [9.25, 1.57, 13.23], [1.73, 8.71, 2.2], [8.31, 7.36, 14.91], [14.43, 5.38, 10.7], [7.8, 6.7, 4.78], [9.08, 9.3, 8.2], [4.78, 13.08, 2.5], [3.42, 14.47, 12.43], [5.91, 1.28, 9.87], [4.75, 2.3, 13.01], [14.27, 14.19, 3.12], [9.42, 12.48, 6.82], [0.9, 4.27, 12.81], [4.47, 4.93, 2.28], [5.14, 7.0, 3.96], [13.86, 8.87, 7.87], [6.43, 9.19, 9.19], [10.76, 7.42, 5.96], [9.87, 14.62, 5.01], [3.39, 7.13, 14.65], [13.35, 1.52, 12.64], [9.45, 3.27, 4.98], [14.99, 6.45, 5.22], [15.08, 4.1, 6.77], [11.55, 2.74, 7.15], [2.61, 3.26, 3.77], [13.85, 10.57, 15.16], [3.42, 3.57, 9.88]]}}, "density": {"method": "The volume that VASP's r²SCAN+rVV10 gave after the learned potential's quench.", "known_error": "It was about 4% under the measured density in 32 chalcogenide glasses and films.", "g_per_cm3": 5.86}, "thermal_conductivity": {"method": "Calculated by the harmonic theory of Allen and Feldman, in r²SCAN+rVV10 without spin, by our plane-wave PAW DFT code. That relaxed the cell's atoms again at its volume, to 0.003 eV/Å, and found its force constants by perturbation theory, at 300 eV and Γ. They were interpolated to 4×4×4 wavevectors. The long-ranged forces of the Born charges are left out in this cell, where the filled and empty levels at that k-point, which may be a defect's, lie within 0.5 eV, and the levels there are smeared by 0.05 eV. A mode's diffusivity sums its couplings to the others by the heat flux, and we gave that sum's delta function a Gaussian's standard deviation of 0.24 meV, which is four spacings of the lower half of the modes. The modes have Bose–Einstein statistics, and the structure is frozen at every temperature. Anharmonicity, the long free paths of sound waves, any electrons' heat and a film's interfaces are left out.", "known_error": "It usually reads low, and it failed its check on changes. For about 35 chalcogenide glasses and films at room temperature, it gave a median of about 0.75 of the measured value, and 0.6 to 1.15 for eight in ten. Most bulk selenides read about 0.7, as did Ge₂Sb₂Te₅, the best-measured film, while one laboratory's films and two Te-rich glasses mostly read high. It followed the changes among bulk Ge–Ga–Se glasses, but among like tellurides it did worse than assuming none. Other temperatures are unchecked, and many such glasses soften or crystallise below 600 K.", "cautions": ["Some of these results are doubtful; see the notes after them."], "at_300_k_w_per_m_k": 0.16, "along_x_y_and_z_at_300_k_w_per_m_k": [0.157, 0.159, 0.164], "by_temperature_w_per_m_k": {"100 K": 0.151, "150 K": 0.156, "200 K": 0.158, "250 K": 0.159, "300 K": 0.16, "400 K": 0.16, "500 K": 0.161, "600 K": 0.161}, "notes_on_the_results": {"cautions": ["In this cell, some interpolated modes away from Γ are imaginary, and are left out."]}}, "notes_on_the_results": {"remarks": ["3 of the 6 melts showed Bragg peaks at first, and ended amorphous only when cooled again, faster.", "1 of the 6 melts ended with crystallites or stacked layers, and is left out."]}, "run_times": ["r²SCAN+rVV10 relaxation, perturbation theory and Allen–Feldman sums in our DFT code (104 atoms): 3,756 s on 16 vCPUs (AMD EPYC)."]}